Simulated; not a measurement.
{"formula": "MgZrSe2", "space_group": "P6_3/mmc", "property": "large polarons", "method": {"name": "r²SCAN, by Fröhlich's model and Feynman's solution of it, from the band masses, the Born charges and the vibrations at Γ", "program": "dft", "known_error": "In our tests on six simple semiconductors and halides, the electrons' coupling lay within 20% of the value that follows from measurements in five (listed by Devreese, arXiv:cond-mat/0004497) and was half of it in CuCl (whose measured phonon we took from memory), and holes, edges of d or f bands and compounds of Pb, Bi or Po weren't tested."}, "notes": ["Spin–orbit coupling is left out. Where an edge is made of the levels of Se, other than s levels, it can change that carrier's mass severalfold, and the other values change with the mass.", "Masses are in electron masses, at the polar phonons' energy from each band edge, and α is the Fröhlich coupling. The model leaves out short-range forces, which can trap a carrier whatever its α.", "Here k is in the reciprocal vectors of the cell that is given."], "caution": "Some of these results are doubtful; see the notes after them.", "structure": {"cell": {"a": 3.738, "c": 13.397}, "sites": [["Mg", "2a", 0, 0, 0], ["Zr", "2b", 0, 0, 0.25], ["Se", "4f", "1/3", "2/3", 0.1203]], "relaxed_in": "r²SCAN", "starting_structure": "a calculated one from the Open Quantum Materials Database"}, "values": {"electron_frohlich_coupling": 0.247, "electron_polaron_binding_meV": 8.1, "electron_polaron_mass_m_e": 0.66, "hole_frohlich_coupling": null, "hole_polaron_binding_meV": null, "hole_polaron_mass_m_e": null, "mean_longitudinal_polar_phonon_meV": 34}, "ground_state": {"method": "r²SCAN", "program": "dft", "energy_above_hull_meV_per_atom": 82, "magnetic_order": "none"}, "notes_on_the_results": {"notes": ["ε∞ is 14.10 and ε₀ is 17.6, and 1/ε∞ − 1/ε₀, as a mean over directions, is 0.0157. The longitudinal polar modes that screen most lie between 23 and 42 meV.", "Electrons, at a point near k = (0.14, 0.14, 0): the conductivity mass is 0.62, and α uses ⟨√m⟩² = 0.68. Summed over the polar modes, α is 0.25, and with a mean phonon of 33 meV the length √(ħ/2mω) is 13.0 Å. The polaron is bound by 8.1 meV, and its mass is 0.66. With the band's anisotropy, the coupling is taken to add to the polaron's mass as α = 0.31 would in a round band. By direction and band, the masses run from about 0.34 to 1.1 or more, so one mass stands for them only roughly.", "Holes, at H: the conductivity mass is 0.31, and α uses ⟨√m⟩² = 0.50, over 2 bands. Summed over the polar modes, α is 0.25, and with a mean phonon of 35 meV the length √(ħ/2mω) is 14.8 Å. The polaron is bound by 9.0 meV, and its mass is 0.33. By direction and band, the masses run from about 0.27 to 10 or more, so one mass stands for them only roughly. None of these numbers for the holes counts as a value, since their band is so far from a parabola that the fitted conductivity mass may be far too light, and since in r²SCAN another valley at Γ, or a flat stretch of the band, lies within 0.05 eV of their edge, and the model leaves that out.", "With so narrow a calculated gap, ε∞ and a light band's mass can be far off, and the polarons' values with them.", "The remaining notes are on the crystal's structure and ground state.", "At its size, the gap in r²SCAN is typically 20 to 40% too narrow, by our tests, and can be under half the real one."]}, "run_times": {"this_property": ["r²SCAN DFPT Γ-point phonons, permittivity and Born charges with their ground state (8 atoms, 243 k-points, further k-points of its own for the field's response): 1.7 min on 16 vCPUs (Intel Xeon).", "r²SCAN single point with band energies, 7 runs (8 atoms, 243 k-points): from 8 s (bands at 1 k-point) to 21 s (bands at 99 k-points) on 4 vCPUs (Intel Xeon), summing to 84 s.", "Together these used 33 vCPU-minutes."]}}